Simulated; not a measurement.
{"formula": "PuTe3", "space_group": "Cmcm", "property": "Bader charges", "method": {"name": "r²SCAN+rVV10, with Bader's analysis of the density", "program": "our DFT code", "known_error": "In our tests on over 100 crystals, our DFT code's and VASP's mean charges of an element differed by 0.01 e in the median, and by about 0.3 e at most, in perchlorates, where our DFT code's match a calculation with all the electrons."}, "notes": ["Sites are numbered by element in the order of the structure's list, and are given only where an element's atoms differ by 0.05 e or more.", "A Bader charge is not an oxidation state: in a salt it's usually smaller, and in an alloy it also counts how the atoms share the space.", "Our own script averages the atoms' charges, and gives any maximum of the density on a bond between two like atoms of a non-metal or metalloid to those atoms.", "Electrons between the atoms, as in an electride, count as an atom's unless the density has a maximum there.", "The values leave out spin–orbit coupling.", "The remaining notes are on the crystal's structure and ground state.", "A partly filled 5f shell has several states in r²SCAN, and a calculation can end in one that is up to 0.1 eV per atom above the lowest, with another gap and another ranking of the magnetic orders. In our tests, r²SCAN's volumes for metals with moments on plutonium ran from 6% too small to 10% too large.", "The ground state's moments on plutonium are the spins alone, without the orbital moments that spin–orbit coupling brings. The real moments on plutonium, and their order, may be quite different, and in many such metals they vanish.", "DFT can miss strong correlation in the 5f bands of plutonium, so the real states at the Fermi level may be quite different.", "r²SCAN+rVV10 can give a metal moments that are too large, or that the real one lacks, and can choose the wrong order."], "caution": "The crystal's structure or ground state is in some doubt; see the notes after the results.", "values": {"mean_charges_e": {"Pu": 1.54, "Te": -0.51}, "charges_of_unlike_sites_e": {"Te1": -1.02, "Te2": -0.26, "Te3": -0.26}, "mean_basin_volumes_Å3": {"Pu": 21.7, "Te": 33.4}}, "structure": {"cell": {"a": 4.348, "b": 25.635, "c": 4.375}, "sites": [["Pu", "4c", 0, 0.17, 0.25], ["Te", "4c", 0, 0.297, 0.25], ["Te", "4c", 0, 0.5726, 0.25], ["Te", "4c", 0, 0.9278, 0.25]], "relaxed_in": "r²SCAN+rVV10", "starting_structure": "a calculated one from the Materials Project"}, "ground_state": {"method": "r²SCAN+rVV10", "program": "our DFT code", "energy_above_hull_meV_per_atom": 0, "magnetic_order": "ferromagnetic", "kind_of_order_is_decided_in_this_method": false}, "notes_on_the_results": {"notes": ["The remaining notes are on the crystal's structure and ground state.", "The magnetic order is undecided, since the lowest states are too close to rank with confidence.", "Spin–orbit coupling takes the ground state's density of states at the Fermi level from 0.40 to 0.65 per eV per atom. So large a change may come from a sharp peak, and is then unreliable."]}, "run_times": {"this_property": ["Our DFT code, r²SCAN+rVV10 single point with Bader charges (8 atoms, 480 k-points, spin-polarised): 71 s on 16 vCPUs (AMD EPYC)."]}}